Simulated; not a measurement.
{"formula": "Cs2RbBiF6", "space_group": "Fm-3m", "property": "electronic permittivity and Born charges", "method": {"name": "HSE06 perturbation theory, with the ions held, on the structure from r²SCAN", "program": "dft", "known_error": "In our tests of HSE06 on 19 crystals without moments, the electronic permittivity was typically 2% from the measured one, and at worst 35% too low."}, "notes": ["The indices and the reflectance, at normal incidence, hold well below the gap and above the vibrations, and the polarisability is by Clausius and Mossotti's relation.", "Tensors have x along a and y in the plane of a and b, and a Born tensor is that of the atom at its site's listed position, with a row for each direction of the field.", "The values leave out spin–orbit coupling.", "The remaining notes are on the crystal's structure and ground state.", "A real form can lie above another if it is made at high pressure or temperature. DFT can also misrank two forms, as r²SCAN puts rutile above anatase, and hcp Co above bcc.", "Without spin–orbit coupling, the gap in r²SCAN of a compound of Pb, Bi or Po can be far wider than the real one, as it is in PbTe and Bi₂Te₃.", "With spin–orbit coupling a gap in r²SCAN is usually too narrow, so it needn't be nearer the real one than the gap without."], "caution": "Some of these results are doubtful; see the notes after them.", "structure": {"cell": {"a": 9.813}, "sites": [["Cs", "8c", 0.25, 0.25, 0.25], ["Rb", "4a", 0, 0, 0], ["Bi", "4b", 0.5, 0.5, 0.5], ["F", "24e", 0.2703, 0, 0]], "relaxed_in": "r²SCAN", "starting_structure": "a measured one from the Crystallography Open Database"}, "values": {"electronic_permittivity": 2.21, "refractive_index": 1.49, "principal_refractive_indices": [1.486, 1.486, 1.486], "birefringence": 0.0, "reflectance_below_the_gap": 0.038, "electronic_polarisability_Å3_per_formula_unit": 16.2, "electronic_permittivity_tensor": [[2.21, 0, 0], [0, 2.21, 0], [0, 0, 2.21]], "born_charges_e": [{"site": "Cs", "mean": 1.28}, {"site": "Rb", "mean": 1.34}, {"site": "Bi", "mean": 3.73}, {"site": "F", "mean": -1.27, "tensor": [[-2.21, 0, 0], [0, -0.8, 0], [0, 0, -0.8]]}]}, "ground_state": {"method": "r²SCAN", "program": "dft", "energy_above_hull_meV_per_atom": 19, "magnetic_order": "none"}, "notes_on_the_results": {"notes": ["The structure's stability wasn't tested in HSE06. In r²SCAN a vibration at Γ is imaginary, at 77i cm⁻¹.", "The remaining notes are on the crystal's structure and ground state.", "The crystal lies 19 meV per atom above another structure of this formula, one from Alexandria in space group P2_1/c."]}, "run_times": {"this_property": ["HSE06 single point (10 atoms, 16 k-points): 9 s on 16 vCPUs (AMD EPYC).", "HSE06 DFPT permittivity and Born charges with their ground state (10 atoms, 16 k-points, further k-points of its own for the field's response): 30 s on 16 vCPUs (AMD EPYC).", "Together these used 10 vCPU-minutes."]}}